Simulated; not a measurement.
{"formula": "Sr5As4", "space_group": "Cmce", "property": "electric field gradients and quadrupole couplings", "method": {"name": "r²SCAN+rVV10", "program": "dft", "known_error": "In our tests on 74 crystals, 83 quadrupole couplings of various elements lay typically 10% from the measured ones, and within 25% four times in five, though small ones can be far off."}, "notes": ["The gradients are for atoms at rest. Vzz is the tensor's principal value of largest size. A coupling is the size of eQVzz/h, for the isotope's tabulated quadrupole moment Q (Stone, IAEA, INDC(NDS)-0833, 2021). A site's number counts its element's sites in the structure's order."], "caution": "The crystal's structure or ground state is in some doubt; see the notes after the results.", "values": {"sites": {"Sr1": {"Vzz_1e21_V_per_m2": -6.32, "asymmetry": 0.07, "isotope": "87Sr", "quadrupole_coupling_size_MHz": 46.6, "highest_NQR_line_MHz": 7.76}, "Sr2": {"Vzz_1e21_V_per_m2": -6.97, "asymmetry": 0.28, "isotope": "87Sr", "quadrupole_coupling_size_MHz": 51.4, "highest_NQR_line_MHz": 8.52}, "As1": {"Vzz_1e21_V_per_m2": -1.06, "asymmetry": 0.42, "Vzz_axis": "at 39° to its shortest bond (to Sr)", "isotope": "75As", "quadrupole_coupling_size_MHz": 7.97, "highest_NQR_line_MHz": 4.1}, "As2": {"Vzz_1e21_V_per_m2": 32.0, "asymmetry": 0.02, "Vzz_axis": "towards a neighbouring As", "isotope": "75As", "quadrupole_coupling_size_MHz": 241, "highest_NQR_line_MHz": 120}}}, "structure": {"cell": {"a": 16.074, "b": 8.116, "c": 8.156}, "sites": [["Sr", "4a", 0, 0, 0], ["Sr", "16g", 0.1468, 0.1683, 0.3367], ["As", "8d", 0.1968, 0, 0], ["As", "8f", 0, 0.1105, 0.6103]], "relaxed_in": "r²SCAN+rVV10", "starting_structure": "a calculated one from the Open Quantum Materials Database"}, "ground_state": {"method": "r²SCAN+rVV10", "program": "dft", "energy_above_hull_meV_per_atom": 0, "magnetic_order": "none"}, "notes_on_the_results": {"notes": ["By Löwdin's projections, As1's p orbital along the axis of Vzz holds 1.36 electrons, and the two across it 1.36 each on average; As2's p orbital along the axis of Vzz holds 0.93 electrons, and the two across it 1.45 each on average. These counts move charge from anions to cations, so they compare only between sites with like neighbours, and to about 0.03 electron. In our tests such counts followed large changes of a gradient, but not always those of about 10%.", "The remaining notes are on the crystal's structure and ground state.", "At its size, the gap in r²SCAN+rVV10 is typically 20 to 40% too narrow, by our tests, and can be under half the real one."]}, "run_times": {"this_property": ["r²SCAN+rVV10 single point with electric field gradients (18 atoms, 90 k-points): 24 s on 16 vCPUs (AMD EPYC).", "r²SCAN+rVV10 single point (18 atoms, 90 k-points): 26 s on 16 vCPUs (AMD EPYC).", "Together these used 13 vCPU-minutes."]}}